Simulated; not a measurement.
{"formula": "Li2MnNpO6", "space_group": "P1", "property": "Bader charges", "method": {"name": "r²SCAN+U (U = 1.7 eV on Mn and 1 eV on Np), with Bader's analysis of the density", "program": "our DFT code", "known_error": "In our tests on over 100 crystals, our DFT code's and VASP's mean charges of an element differed by 0.01 e in the median, and by about 0.3 e at most, in perchlorates, where our DFT code's match a calculation with all the electrons."}, "notes": ["Sites are numbered by element in the order of the structure's list, and are given only where an element's atoms differ by 0.05 e or more.", "A Bader charge is not an oxidation state: in a salt it's usually smaller, and in an alloy it also counts how the atoms share the space.", "Our own script averages the atoms' charges, and gives any maximum of the density on a bond between two like atoms of a non-metal or metalloid to those atoms.", "The values leave out spin–orbit coupling.", "The remaining notes are on the crystal's structure and ground state.", "In our tests on oxides, the gap in r²SCAN with a U missed measured ones by 0.5 eV on average, and was about as often too wide as too narrow.", "With spin–orbit coupling a gap in r²SCAN+U is usually too narrow, so it needn't be nearer the real one than the gap without.", "r²SCAN+U can choose the wrong magnetic order, or give one to a crystal that really has none."], "structure": {"cell": {"a": 5.122, "b": 5.16, "c": 5.461, "alpha": 61.96, "beta": 89.32, "gamma": 62.82}, "sites": [["Li", "1a", 0, 0, 0], ["Li", "1a", 0.4229, 0.0409, 0.479], ["Mn", "1a", 0.2423, 0.4514, 0.8489], ["Np", "1a", 0.7415, 0.4521, 0.351], ["O", "1a", 0.0323, 0.2879, 0.1205], ["O", "1a", 0.1235, 0.3019, 0.634], ["O", "1a", 0.361, 0.5626, 0.0995], ["O", "1a", 0.4828, 0.5877, 0.608], ["O", "1a", 0.6639, 0.9047, 0.1327], ["O", "1a", 0.8216, 0.9996, 0.5919]], "relaxed_in": "r²SCAN+U (U = 1.7 eV on Mn and 1 eV on Np)", "starting_structure": "a calculated one from the Alexandria database"}, "values": {"mean_charges_e": {"Li": 0.9, "Mn": 1.87, "Np": 2.95, "O": -1.11}, "charges_of_unlike_sites_e": {"O1": -1.16, "O2": -1.16, "O3": -1.15, "O4": -1.12, "O5": -1.02, "O6": -1.02}, "mean_basin_volumes_Å3": {"Li": 3.1, "Mn": 8.2, "Np": 13.1, "O": 13.7}}, "ground_state": {"method": "r²SCAN+U", "program": "our DFT code", "energy_above_hull_meV_per_atom": 141, "magnetic_order": "ferromagnetic"}, "run_times": {"this_property": ["Our DFT code, r²SCAN+U single point with Bader charges (10 atoms, 384 k-points, spin-polarised): 68 s on 16 vCPUs (Intel Xeon)."]}}